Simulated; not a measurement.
{"formula": "CaLaCuAu", "space_group": "F-43m", "property": "plasma frequency and Fermi velocity", "method": {"name": "r²SCAN", "program": "The DFT code and BoltzTraP2 26.3.1", "known_error": "In our tests on 28 metals, its plasma frequencies missed the measured ones by 13% in the median and were mostly too high, most of all in the magnets Fe and FeSn, at 1.7 and 2.6 times the measured."}, "notes": ["BoltzTraP2 interpolated the bands from 84 irreducible k-points. The sums over the Fermi surface are at 300 K, without spin–orbit coupling. The plasma frequency is Drude's, unscreened. All electrons are taken to have one mean free path λ, which isn't calculated. Correlations that make electrons heavier are left out."], "structure": {"cell": {"a": 7.29}, "sites": [["Ca", "4a", 0, 0, 0], ["La", "4b", 0.5, 0.5, 0.5], ["Cu", "4c", 0.25, 0.25, 0.25], ["Au", "4d", 0.75, 0.75, 0.75]], "relaxed_in": "r²SCAN", "starting_structure": "a calculated one from the Alexandria database"}, "values": {"plasma_frequency_eV": 4.65, "rms_fermi_velocity_1e5_m_per_s": 5.38, "resistivity_times_mean_free_path_1e-16_ohm_m2": 12.8}, "ground_state": {"method": "r²SCAN", "program": "dft", "energy_above_hull_meV_per_atom": 60, "magnetic_order": "none"}, "notes_on_the_results": {"notes": ["On their own k-mesh, these sums have 0.69 states per eV and atom at the Fermi level."]}, "run_times": {"this_property": ["r²SCAN single point with band energies, 3 runs (4 atoms, 8×8×8 k-mesh): from 10 s (bands at 35 k-points) to 25 s (bands at 320 k-points) on 4 vCPUs (AMD EPYC), summing to 48 s.", "BoltzTraP2, band interpolation and Boltzmann transport, 2 runs (4 atoms, 3 bands): 6 s (35 irreducible k-points) and 6 s (84 irreducible k-points) on 4 vCPUs (AMD EPYC).", "Together these used 4.0 vCPU-minutes."]}}